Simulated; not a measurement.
{"fragment": "CH3N", "formula": "CH3N", "face": "C49-TiSi₂(021)", "about": "Part of a network of reactions for the thermal atomic layer deposition of TiSi2 on itself. The slab was cut from the crystal at rev-vdW-DF2's lattice (a = 3.537, b = 13.585, c = 3.572 Å), and is 8.6 Å thick, with its lowest 56% of atoms held and Si outermost. In rev-vdW-DF2 it had the lowest surface energy, by only 0.1%, of 34 endings of 9 low-index faces that aren't polar, each in its smallest cell, at chemical potentials midway between those of the film's equilibria with its two neighbouring solids. In rev-vdW-DF2's tests of this slab with Cl, CO and an adatom, a finer k-mesh than the energies' moved an energy of adsorption by up to 0.010 eV (0.7%), a wider cell (where the site was the same) by 0.01 eV (0.8%), and more held layers by 0.04 eV (3.3%), where the percentages are of those energies' mean size. By rev-vdW-DF2's static energies this ending would take up more Si even at the film's Si-poor limit, so a lone fragment here binds to a face that would probably be partly covered. The solid TiSi2 of a cycle's reactions is the usual form, against which this one's static energy is -0.015 eV an atom in rev-vdW-DF2. The film is taken to be this form of the crystal, though it may grow in another, or be amorphous.", "method": "Plane-wave PAW DFT. rev-vdW-DF2 made the structures and vibrations, from starts that learned potentials proposed, and r²SCAN+rVV10, optB88-vdW and RPBE are single points on those structures. optB88-vdW is close kin to rev-vdW-DF2, so their agreement shows little, and RPBE has no dispersion, so it binds large fragments too weakly. A star marks what is adsorbed. Each fragment is alone in its cell on a clean face, where a film that grows is crowded and rough. Energies are electronic, with no zero-point energy unless they say so. The slab is Ti30Si60, with its lowest 50 atoms held, in a cell of 1.36 nm² by 25 Å, with a dipole correction. Its k-mesh is 2×2 shifted for structures and 3×3 for energies, which are extrapolated from a Gaussian smearing of 0.2 eV. Each energy had a search for lower electronic states. rev-vdW-DF2's also tested for a magnet, and the other methods have spin only where it found one. Free molecules and solids were relaxed in rev-vdW-DF2 too, in cells and meshes of their own, and each method has one cutoff for them and the slab. Atoms count as bonded within 1.22 times the sum of their covalent radii plus 0.1 Å, and hollows of different stacking aren't told apart. Wavenumbers are with the slab held still, so by the reduced mass the stretch of a bond to one of its atoms is too low, by up to about half where that atom is much the lighter.", "search": "The learned potential PET-MAD relaxed 40 starts, which were made by docking it at random sites. It then tried 16 changes to the lowest. Another learned potential relaxed 96 more starts. DFT relaxed 3 of the proposed structures.", "known_errors": ["Against 9 binding energies of H, O and small molecules on Ru, Rh and Ir, derived from measurements, the mean absolute error was 0.33 eV (29% of the mean size) in rev-vdW-DF2, 0.49 (43%) in r²SCAN+rVV10, 0.33 (29%) in optB88-vdW and 0.29 (25%) in RPBE. In rev-vdW-DF2, all of them were too strong. RPBE's error is mostly that of NH₃ and two alkanes, which it binds too weakly or not at all. In rev-vdW-DF2, 7 differences between them of over 0.2 eV (0.61 on average) were 25% off, and 100% had the right sign. So rev-vdW-DF2 missed our pass mark (0.2 eV and 25%, with differences under 50% off and 85% right in sign). Trends between faces are barely tested. No measured case had a halogen, a precursor or a large ligand, or was on Mo or a compound.", "A random 75 early fragments were searched again, about three times as hard and from another seed. In rev-vdW-DF2 that found a state over 0.1 eV lower (3% of a mean formation energy) in 6 of them, by at most 0.8 eV. The larger ones among them had had about 50 to 65 starts on PET-MAD, where later ones have 112."], "first_starts_that_became_something_else_on_PET-MAD": {"HCN* + 2 H*": 1}, "formation_energy_eV": {"reaction": "CH4(g) + NH3(g) → CH3N* + 2 H2(g)", "rev-vdW-DF2": -0.03, "r²SCAN+rVV10": 0.15, "optB88-vdW": -0.11, "RPBE": 0.83, "range": "0.94 eV, 336% of their mean size (0.26 eV without RPBE)", "signs": "differ"}, "in_rev-vdW-DF2": {"bonded": "N to 1 Si and 2 Ti", "bonds_to_the_slab_Å": {"N5–Si(s)": [1.77], "N5–Ti(s)": [2.17, 2.17]}, "own_bonds_Å": {"C1–H2": 1.1, "C1–H3": 1.1, "C1–H4": 1.1, "C1–N5": 1.47}, "bader_charge_e": -1.27, "bader_charges_e": {"C1": 0.32, "H2": 0.01, "H3": 0.01, "H4": 0.02, "N5": -1.61}, "work_function_eV": {"clean": 4.95, "with_it": 4.72}, "d_band_centre_of_the_bonded_atoms_when_clean_eV": 1.01, "largest_move_of_a_slab_atom_Å": 0.31, "wavenumbers_cm-1": "134 178 200 326 335 523 1040 1088 1093 1390 1420 1432 2898 2958 2981", "poses_and_their_eV_above_it_on_the_structures_mesh": [["N to 1 Si and 2 Ti", 0.0], ["N to 1 Si and 1 Ti", 0.22]], "structure_Å": "C1 0.00 0.00 1.82; H2 -0.45 0.85 2.36; H3 0.91 -0.32 2.36; H4 -0.72 -0.83 1.84; N5 0.31 0.36 0.43; Ti(s) 1.37 -0.92 -0.96; Ti(s) -1.10 1.23 -0.96; Si(s) 1.45 1.67 0.06"}, "run_times": ["a search for a fragment's poses with the learned potential PET-MAD (95 atoms): 264 s on 16 vCPUs (AMD EPYC).", "relaxations with a learned potential, and not DFT (95 atoms): 14 s on one shared H100.", "rev-vdW-DF2 relaxation of a slab, 4 runs (90 to 95 atoms): 52 to 246 s each on 16 vCPUs (Intel Xeon).", "rev-vdW-DF2 single point on a slab, with a search for lower electronic states, 3 runs (90 to 95 atoms): 31 to 283 s each on 16 vCPUs (AMD EPYC, Intel Xeon).", "r²SCAN+rVV10 single point on a slab, with a search for lower electronic states, 2 runs (90 to 95 atoms): 119 to 146 s each on 16 vCPUs (AMD EPYC).", "optB88-vdW single point on a slab, with a search for lower electronic states, 2 runs (90 to 95 atoms): 33 to 74 s each on 16 vCPUs (AMD EPYC).", "RPBE single point on a slab, with a search for lower electronic states, 2 runs (90 to 95 atoms): 44 to 63 s each on 16 vCPUs (AMD EPYC, Intel Xeon).", "rev-vdW-DF2 force constants of an adsorbate by finite differences in the DFT code (95 atoms): 730 s on 16 vCPUs (Intel Xeon)."]}